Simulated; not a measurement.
{"fragment": "SiHCl3", "formula": "SiHCl3", "covered_by": "Cl*, 6 in the cell, or 5.7 a nm²", "face": "δ-Ni₂Si(100)", "about": "Part of a network of reactions for the thermal atomic layer deposition of Ni2Si on itself. The slab was cut from the crystal at rev-vdW-DF2's lattice (a = 5.016, b = 3.715, c = 7.040 Å), and is 6.9 Å thick, with its lowest 44% of atoms held and Ni outermost. In rev-vdW-DF2 it had the lowest surface energy, by only 1 to 3%, of 57 endings of 9 low-index faces that aren't polar, each in its smallest cell, at chemical potentials midway between those of the film's equilibria with its two neighbouring solids. In rev-vdW-DF2's tests of this slab with Cl, CO and an adatom, a finer k-mesh than the energies' moved an energy of adsorption by up to 0.007 eV (0.5%), a wider cell (where the site was the same) by 0.009 eV (0.7%), and more held layers by 0.07 eV (5.0%), where the percentages are of those energies' mean size. The film is taken to be this form of the crystal, though it may grow in another, or be amorphous.", "method": "Plane-wave PAW DFT in our DFT code. rev-vdW-DF2 made the structures and vibrations, from starts that learned potentials proposed, and r²SCAN+rVV10, optB88-vdW and RPBE are single points on those structures. optB88-vdW is close kin to rev-vdW-DF2, so their agreement shows little. RPBE has no dispersion, so it binds large fragments too weakly, to the slab and to each other. A star marks what is adsorbed. Energies are electronic, with no zero-point energy unless they say so. PET-MAD ran with D3 dispersion. The slab is Ni48Si24, with its lowest 32 atoms held, in a cell of 1.05 nm² by 27.5 Å, with a dipole correction. Its k-mesh is 2×2 shifted for structures and 3×3 for energies, which are extrapolated from a Gaussian smearing of 0.2 eV. Each energy had a search for lower electronic states. rev-vdW-DF2's also tested for a magnet, and the other methods have spin only where it found one. In a bond or a structure the slab's atoms are marked (s) and the layer's (l), and z is from the slab's highest atom under the layer alone. Atoms count as bonded within 1.22 times the sum of their covalent radii plus 0.1 Å, and hollows of different stacking aren't told apart. Wavenumbers are with the slab held still, so by the reduced mass the stretch of a bond to one of its atoms is too low, by up to about half where that atom is much the lighter. The layer is held still too, so the stretch of a heavy atom's bond to one of its light atoms can be several times too low. The layer's copies are spectators, and whatever the equation names is added to them. Every structure has that same count, which stay whole on the slab but are arranged anew, and its energy is taken against the layer alone, as its own search arranged it, which needn't be the lowest way. What is added can squeeze the spectators into the rest of a small cell, which can cost more than on a wide face at this coverage. Only a metal atom that is added, bare or in a complex, may bond to spectators, and not if one of its ligands is their like. Any other bond to one counts as another species, and so as another step. Whether such a layer would form, or last at a process's temperature, isn't tested here.", "the_layer_alone_in_rev-vdW-DF2": {"copies_by_their_bonds": {"Cl to 2 Ni": 4, "Cl to 1 Ni and 1 Si": 2}}, "known_errors": ["Against 9 binding energies of H, O and small molecules on Ru, Rh and Ir, derived from measurements, the mean absolute error was 0.33 eV (29% of the mean size) in rev-vdW-DF2, 0.49 (43%) in r²SCAN+rVV10, 0.33 (29%) in optB88-vdW and 0.29 (25%) in RPBE. In rev-vdW-DF2, all of them were too strong. RPBE's error is mostly that of NH₃ and two alkanes, which it binds too weakly or not at all. In rev-vdW-DF2, 7 differences between them of over 0.2 eV (0.61 on average) were 25% off, and 100% had the right sign. So rev-vdW-DF2 missed our pass mark (0.2 eV and 25%, with differences under 50% off and 85% right in sign). Trends between faces are barely tested. No measured case had a halogen, a precursor or a large ligand, or was on Mo or a compound.", "That check is of clean faces. Among spectators only two values were checked, water's binding among O on Ru and CO's barrier to burning among O on Rh (with 0.44 of a layer, against the measured 0.5), and the mean absolute error was 0.18 eV (20% of the mean size) in rev-vdW-DF2, 0.33 (37%) in r²SCAN+rVV10, 0.18 (21%) in optB88-vdW and 0.27 (30%) in RPBE. These are too few for a pass.", "A lower arrangement may exist. A fragment that is no step's reactant has seldom had such a start.", "Of 161 random states and tops on covered faces, a search twice as long from another seed found one lower by over 0.1 eV for 29 (18%), by 1.12 eV at most, and only a higher one for 25. It found one for 1 of the 2 that had none.", "In 14 random cases with no spin in the narrower cells, VASP's r²SCAN+rVV10 gave the saddles' heights over their two ends within 0.008 eV of this program's on average (1.0% of their mean size), and 0.04 eV at worst."], "search": "The learned potential PET-MAD relaxed 56 starts, and then 32 changes to the lowest. The starts brought the free molecule down onto the layer or into a hole in it, or took its poses from the clean face, so a lower form may lie behind a barrier. Some were set aside, as it broke up (3 starts). Another learned potential relaxed the lowest again. DFT relaxed 6 of the proposed structures.", "reaction": "SiHCl3(g) → SiHCl3*", "its_energy_eV": {"covered": {"rev-vdW-DF2": -0.92, "r²SCAN+rVV10": -1.18, "optB88-vdW": -0.93, "RPBE": 0.47, "range": "1.65 eV, 189% of their mean size (0.26 eV without RPBE)", "signs": "differ, but only by RPBE's"}, "clean": {"rev-vdW-DF2": -1.57, "r²SCAN+rVV10": -1.81, "optB88-vdW": -1.52, "RPBE": -0.62}}, "rise_from_the_clean_face_eV": {"rev-vdW-DF2": 0.65, "r²SCAN+rVV10": 0.63, "optB88-vdW": 0.58, "RPBE": 1.09, "range": "0.51 eV, 69% of their mean size (0.07 eV without RPBE)", "signs": "agree"}, "entrance": "PET-MAD pressed the molecule through the layer onto the slab and lifted it off in several ways, and DFT relaxed only the highest point of the lowest one or two, with the height of its centre held and springs that keep its bonds from stretching far, which can raise it. A point whose layer then moved by over 0.8 Å is passed over, so the easiest way in may be lower. It lay 2.5 Å from the slab, and at -0.07 eV against the free molecule in rev-vdW-DF2. So no clear barrier over the gas was seen, but the potential may hide one further in.", "in_rev-vdW-DF2": {"bonded": "Si to 1 Ni; H to 1 Ni; Cl to 1 Ni", "bonded_on_the_clean_face": "Cl to 1 Ni; Si to 1 Ni; H to 1 Ni", "bonds_to_the_slab_Å": {"Si2–Ni(s)": [2.22], "H3–Ni(s)": [1.51], "Cl5–Ni(s)": [2.42]}, "own_bonds_Å": {"Cl1–Si2": 2.05, "Si2–H3": 1.89, "Si2–Cl4": 2.05, "Si2–Cl5": 2.14}, "bader_charge_e": -0.03, "bader_charges_e": {"Cl1": -0.71, "Si2": 2.24, "H3": -0.2, "Cl4": -0.71, "Cl5": -0.64}, "work_function_eV": {"the_layer_alone": 5.86, "with_it": 5.79}, "wavenumbers_cm-1": "39 72 72 94 112 152 163 192 268 383 387 475 542 543 1816", "to_the_nearest_spectators_Å": ["Cl5–Cl(l) 3.01", "Cl1–Cl(l) 3.40", "Cl4–Cl(l) 3.40"], "structure_Å": "Cl1 0.00 0.00 3.28; Si2 1.48 -0.78 2.10; H3 0.40 -1.92 1.04; Cl4 2.34 -2.23 3.28; Cl5 2.96 0.76 1.98; Ni(s) 1.12 -1.17 -0.06; Ni(s) 2.86 0.68 -0.44; Cl(l) 4.98 2.91 1.39; Cl(l) -2.80 0.28 1.37; Cl(l) 2.78 -5.01 1.37"}, "doubts": ["Some of these results are doubtful; see the notes after them."], "notes_on_the_results": {"doubts": ["In rev-vdW-DF2 3 of 5 starts of SiHCl3* on the clean face didn't stay as they were. The lowest of those became SiCl3* + H*, 0.17 eV below the given state, which may be short-lived.", "On PET-MAD 28 of 112 starts of SiHCl3* on the clean face broke up, so it may split as it lands. Its state is only the lowest that stayed whole."]}, "run_times": ["a search for a fragment's layers with the learned potential PET-MAD (86 atoms): 2,637 s on 16 vCPUs (AMD EPYC).", "anneals by molecular dynamics, and relaxations with a learned potential, and not DFT (78 atoms): 63 s on one shared H100.", "relaxations with a learned potential, and not DFT, 2 runs (78 to 83 atoms): 1 s each on one shared H100.", "rev-vdW-DF2 relaxation of a slab in our DFT code, 11 runs (78 to 83 atoms): 54 to 176 s each on 16 vCPUs (AMD EPYC, Intel Xeon).", "rev-vdW-DF2 single point on a slab in our DFT code, with a search for lower electronic states, 7 runs (78 to 83 atoms): 24 to 574 s each on 16 vCPUs (AMD EPYC, Intel Xeon).", "a search for a fragment's poses with the learned potential PET-MAD (77 atoms): 508 s on 16 vCPUs (AMD EPYC).", "a search for a fragment's poses among spectators with the learned potential PET-MAD (83 atoms): 650 s on 16 vCPUs (Intel Xeon).", "r²SCAN+rVV10 single point on a slab in our DFT code, with a search for lower electronic states, 4 runs (78 to 83 atoms): 133 to 555 s each on 16 vCPUs (AMD EPYC, Intel Xeon).", "optB88-vdW single point on a slab in our DFT code, with a search for lower electronic states, 4 runs (78 to 83 atoms): 44 to 111 s each on 16 vCPUs (AMD EPYC, Intel Xeon).", "RPBE single point on a slab in our DFT code, with a search for lower electronic states, 4 runs (78 to 83 atoms): 35 to 113 s each on 16 vCPUs (AMD EPYC, Intel Xeon).", "rev-vdW-DF2 force constants of an adsorbate by finite differences in our DFT code (83 atoms): 474 s on 16 vCPUs (AMD EPYC).", "rev-vdW-DF2 relaxation with a molecule's height held in our DFT code, with the learned potential PET-MAD choosing the steps, 2 runs (83 atoms): 108 to 114 s each on 16 vCPUs (AMD EPYC, Intel Xeon)."]}